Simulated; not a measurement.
{"formula": "TiW2Si6", "space_group": "C222", "property": "relaxed structure and formation energy", "method": {"name": "r²SCAN", "program": "our DFT code", "known_error": "On alloys and other crystals with few anions or none in our tests, it missed measured formation enthalpies by 0.05 eV per atom and volumes by 1.5% on average. Its competing phases and elements may have used any of our builds. Put on one zero, their energies agreed within 0.13 meV per atom in nine of ten, but about one magnetic run in fifty ended in another state."}, "notes": ["A learned potential took the relaxation's first steps, and DFT finished it. No distortion of lower symmetry was looked for, except any that an order of spins or orbitals brings, so the crystal may be unstable against one.", "The values with spin–orbit coupling rest on a further run, with no atom moved. All the others leave it out. In our tests on six compounds, our DFT code and VASP differed by 0.01 eV per atom on average in the coupling's effect on the formation energy.", "The hull is built from a list of measured and predicted phases of these elements, in the same method. Most of those were relaxed by a learned potential and then loosely by DFT, which in a few left the potential's cell as it was.", "In our tests the cohesive energies of 22 transition metals missed by 0.4 eV per atom on average, and a compound carries its elements' errors in proportion.", "The states at the Fermi level are averaged over about 0.1 eV.", "A label such as Si1 counts that element's sites, in the structure's order.", "The formation energy is relative to ω-Ti (lower in r²SCAN than its usual form), bcc W and diamond Si.", "The TiSi₂ in the mixture lies 23 meV per atom below its usual form, which is in space group Fddd (COD 1532210).", "Our list of phases has no other structure of this formula, so none was compared."], "values": {"formation_energy_eV_per_atom": -0.36, "energy_above_hull_meV_per_atom": 30, "cohesive_energy_eV_per_atom": 5.76, "band_gap_eV": 0.0, "states_at_fermi_level_per_eV_per_atom": 0.32, "unenhanced_sommerfeld_coefficient_mJ_per_K2_per_mol_of_atoms": 0.76, "density_g_per_cm3": 7.98, "volume_Å3_per_atom": 13.51, "magnetic_order": "none", "formation_energy_with_spin_orbit_eV_per_atom": -0.345, "band_gap_with_spin_orbit_eV": 0.0, "states_at_fermi_level_with_spin_orbit_per_eV_per_atom": 0.31, "dimensions_of_bonding": 3, "is_polar": false, "nearest_neighbours_Å": {"Si–Si": 2.49, "Ti–Si": 2.54, "W–Si": 2.56}, "neighbours": {"Ti": "10 Si (4 at 2.54, 4 at 2.66 and 2 at 2.77 Å) and 4 W at 3.17 Å", "W": "10 Si at 2.56 to 2.73 Å, 2 Ti at 3.17 Å and 2 W at 3.19 Å", "Si1": "5 Si (2 at 2.49, 1 at 2.52 and 2 at 2.78 Å), 2 W at 2.56 Å and 3 Ti (2 at 2.66 and 1 at 2.77 Å)", "Si2": "5 Si at 2.49 to 2.74 Å, 1 Ti at 2.54 Å and 4 W at 2.56 to 2.73 Å"}, "lowest_mixture_of_other_formulas": [{"formula": "WSi2", "space_group": "I4/mmm", "share_of_atoms": 0.667, "formation_energy_eV_per_atom": -0.312, "structure_is_from": "the Materials Project"}, {"formula": "TiSi2", "space_group": "Cmcm", "share_of_atoms": 0.333, "formation_energy_eV_per_atom": -0.547, "structure_is_from": "the Materials Project"}], "energy_above_that_mixture_meV_per_atom": 30}, "structure": {"cell": {"a": 4.678, "b": 8.051, "c": 6.455}, "sites": [["Ti", "2a", 0, 0, 0], ["W", "4k", 0.25, 0.25, 0.6675], ["Si", "4g", 0, 0.3437, 0], ["Si", "8l", 0.2432, 0.4184, 0.3308]], "relaxed_in": "r²SCAN", "before_relaxation": {"source": "a calculated one, made by putting other elements into a structure from the Materials Project or the Crystallography Open Database and relaxing it with the learned potential PET-OMat", "space_group": "C222", "cell": {"a": 4.707, "b": 8.106, "c": 6.49}, "sites": [["Ti", "2a", 0, 0, 0], ["W", "4k", 0.25, 0.25, 0.667], ["Si", "4g", 0, 0.3443, 0], ["Si", "8l", 0.2458, 0.4185, 0.331]]}}, "notes_on_the_results": {"notes": ["The relaxed crystal is itself among the listed phases, one from Alexandria.", "No lower state came from starting with parallel or opposed spins."]}, "run_times": {"relaxation_and_ground_state": ["The learned potential PET-MAD, first guess at the structure, which DFT may not use (9 atoms): 12 s on 4 vCPUs (AMD EPYC).", "Our DFT code, r²SCAN single point, 8 runs (9 atoms): from 10 s (288 k-points, light settings) to 22 s (756 k-points) on 4 vCPUs (AMD EPYC), summing to 2.0 min.", "Our DFT code, r²SCAN single point, 5 runs (18 atoms, 144 k-points, spin-polarised, light settings): 10 to 17 s each on 16 vCPUs (AMD EPYC), summing to 67 s.", "Our DFT code, r²SCAN relaxation (9 atoms, 320 k-points, 7 steps): 10 s on 16 vCPUs (AMD EPYC).", "Our DFT code, r²SCAN single point with band energies (9 atoms, 360 k-points, bands at 301 k-points): 12 s on 16 vCPUs (AMD EPYC).", "Our DFT code, r²SCAN single point with density of states (9 atoms, 180 k-points, 1,440-point k-mesh for the density of states): 11 s on 16 vCPUs (AMD EPYC).", "Our DFT code, r²SCAN+SOC single point with density of states (9 atoms, 180 k-points, 1,440-point k-mesh for the density of states): 32 s on 16 vCPUs (AMD EPYC).", "Together these used 44 vCPU-minutes."]}}